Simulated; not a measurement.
{"formula": "Ti2MoRh9", "space_group": "P4/mmm", "property": "relaxed structure and formation energy", "method": {"name": "r²SCAN", "program": "dft", "known_error": "On alloys and other crystals with few anions or none in our tests, it missed measured formation enthalpies by 0.05 eV per atom and volumes by 1.5% on average. Its competing phases and elements may have used any of our builds. Put on one zero, their energies agreed within 0.13 meV per atom in nine of ten, but about one magnetic run in fifty ended in another state."}, "notes": ["A learned potential took the relaxation's first steps, and DFT finished it. No distortion of lower symmetry was looked for, except any that an order of spins or orbitals brings, so the crystal may be unstable against one.", "The hull is built from a list of measured and predicted phases of these elements, in the same method. Most of those were relaxed by a learned potential and then loosely by DFT, which in a few left the potential's cell as it was.", "In our tests the cohesive energies of 22 transition metals missed by 0.4 eV per atom on average, and a compound carries its elements' errors in proportion.", "The states at the Fermi level are averaged over about 0.1 eV.", "A label such as Rh1 counts that element's sites, in the structure's order.", "The formation energy is relative to ω-Ti (lower in r²SCAN than its usual form), bcc Mo and fcc Rh.", "Our list of phases has no other structure of this formula, so none was compared."], "values": {"formation_energy_eV_per_atom": -0.543, "energy_above_hull_meV_per_atom": 0, "cohesive_energy_eV_per_atom": 5.87, "band_gap_eV": 0.0, "states_at_fermi_level_per_eV_per_atom": 0.55, "unenhanced_sommerfeld_coefficient_mJ_per_K2_per_mol_of_atoms": 1.29, "density_g_per_cm3": 11.07, "volume_Å3_per_atom": 13.97, "magnetic_order": "none", "dimensions_of_bonding": 3, "is_polar": false, "nearest_neighbours_Å": {"Ti–Rh": 2.67, "Mo–Rh": 2.68, "Rh–Rh": 2.68}, "neighbours": {"Ti": "12 Rh (4 at 2.67, 4 at 2.70 and 4 at 2.76 Å) [cuboctahedron]", "Mo": "12 Rh (8 at 2.68 and 4 at 2.70 Å) [cuboctahedron]", "Rh1": "8 Rh at 2.68 Å and 4 Mo at 2.70 Å [cuboctahedron]", "Rh2": "4 Ti at 2.67 Å and 8 Rh (4 at 2.70 and 4 at 2.71 Å) [cuboctahedron]", "Rh3": "4 Ti at 2.70 Å and 8 Rh (4 at 2.71 and 4 at 2.72 Å) [cuboctahedron]", "Rh4": "2 Mo at 2.68 Å, 8 Rh (2 at 2.68, 4 at 2.70 and 2 at 2.72 Å) and 2 Ti at 2.76 Å [cuboctahedron]"}, "shortest_distances_of_other_pairs_Å": {"Ti–Ti": 3.73, "Mo–Mo": 3.82, "Ti–Mo": 3.88}, "lowest_mixture_of_other_formulas": [{"formula": "TiMoRh6", "space_group": "P4/mmm", "share_of_atoms": 0.667, "formation_energy_eV_per_atom": -0.478, "structure_is_from": "Alexandria"}, {"formula": "TiRh3", "space_group": "Pm-3m", "share_of_atoms": 0.333, "formation_energy_eV_per_atom": -0.671, "structure_is_from": "the Materials Project"}], "energy_above_that_mixture_meV_per_atom": -1}, "structure": {"cell": {"a": 3.822, "c": 11.482}, "sites": [["Ti", "2g", 0, 0, 0.3376], ["Mo", "1a", 0, 0, 0], ["Rh", "1c", 0.5, 0.5, 0], ["Rh", "2e", 0, 0.5, 0.5], ["Rh", "2h", 0.5, 0.5, 0.3323], ["Rh", "4i", 0, 0.5, 0.164]], "relaxed_in": "r²SCAN", "before_relaxation": {"source": "a calculated one from the Alexandria database", "space_group": "P4/mmm", "cell": {"a": 3.855, "c": 11.588}, "sites": [["Ti", "2g", 0, 0, 0.3377], ["Mo", "1a", 0, 0, 0], ["Rh", "1c", 0.5, 0.5, 0], ["Rh", "2e", 0, 0.5, 0.5], ["Rh", "2h", 0.5, 0.5, 0.3324], ["Rh", "4i", 0, 0.5, 0.1645]]}}, "notes_on_the_results": {"notes": ["The relaxed crystal is itself among the listed phases, one from Alexandria.", "No lower state came from starting with parallel spins."]}, "run_times": {"relaxation_and_ground_state": ["The learned potential PET-MAD, first guess at the structure, which DFT may not use (12 atoms): 13 s on 4 vCPUs (AMD EPYC).", "r²SCAN single point, 5 runs (12 atoms): from 8 s (243 k-points, light settings) to 33 s (486 k-points) on 4 vCPUs, summing to 98 s.", "r²SCAN relaxation, 2 runs (12 atoms): 6 s (256 k-points, 5 steps) and 22 s (486 k-points, 4 steps) on 16 vCPUs.", "r²SCAN single point with band energies (12 atoms, 256 k-points, bands at 126 k-points): 6 s on 16 vCPUs (AMD EPYC).", "Together these used 16 vCPU-minutes."]}}